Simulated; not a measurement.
{"formula": "Ba2Mg5Zn4", "space_group": "C2/m", "property": "plasma frequency and Fermi velocity", "method": {"name": "r²SCAN", "program": "The DFT code and BoltzTraP2 26.3.1", "known_error": "In our tests on 28 metals, its plasma frequencies missed the measured ones by 13% in the median and were mostly too high, most of all in the magnets Fe and FeSn, at 1.7 and 2.6 times the measured."}, "notes": ["BoltzTraP2 interpolated the bands from 1403 irreducible k-points. The sums over the Fermi surface are at 300 K, without spin–orbit coupling. The plasma frequency is Drude's, unscreened. All electrons are taken to have one mean free path λ, which isn't calculated. Correlations that make electrons heavier are left out."], "values": {"plasma_frequency_eV": 3.16, "rms_fermi_velocity_1e5_m_per_s": 4.34, "resistivity_times_mean_free_path_1e-16_ohm_m2": 23.7, "lowest_plasma_frequency_eV": 2.68, "highest_plasma_frequency_eV": 3.56, "resistivity_times_mean_free_path_along_best_axis_1e-16_ohm_m2": 20.4, "resistivity_times_mean_free_path_along_worst_axis_1e-16_ohm_m2": 30.1}, "structure": {"cell": {"a": 13.521, "b": 6.373, "c": 8.57, "beta": 126.42}, "sites": [["Ba", "4i", 0.2756, 0, 0.8437], ["Mg", "2a", 0, 0, 0], ["Mg", "8j", 0.0533, 0.2509, 0.3564], ["Zn", "4i", 0.2248, 0, 0.3779], ["Zn", "4i", 0.3808, 0, 0.3214]], "relaxed_in": "r²SCAN", "starting_structure": "a calculated one from the Alexandria database"}, "ground_state": {"method": "r²SCAN", "program": "dft", "energy_above_hull_meV_per_atom": 54, "magnetic_order": "none"}, "notes_on_the_results": {"notes": ["The plasma frequency is 3.56 eV at 14° from the normal to the bc plane, 3.17 along b and 2.68 at 14° from c, with a root mean square of 3.16. On their own k-mesh, these sums have 0.55 states per eV and atom at the Fermi level.", "The resistivity times λ is 20.4 × 10⁻¹⁶ Ω m² at 18° from the normal to the bc plane, 22.7 along b and 30.1 at 18° from c, with a harmonic mean of 23.7."]}, "run_times": {"this_property": ["r²SCAN single point with band energies, 7 runs (11 atoms, 144 k-points): from 11 s (bands at 320 k-points) to 89 s (bands at 1,403 k-points) on 16 vCPUs, summing to 4.3 min.", "BoltzTraP2, band interpolation and Boltzmann transport, 4 runs (11 atoms, 6 bands): from 2 s (85 irreducible k-points) to 8 s (1,403 irreducible k-points) on 4 vCPUs (AMD EPYC), summing to 15 s.", "Together these used 70 vCPU-minutes."]}}